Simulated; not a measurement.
{"formula": "Mg3In2S6", "space_group": "R3", "property": "Raman spectrum", "method": {"name": "harmonic modes at Γ, from force constants by displacements in r²SCAN+rVV10, and Born charges and Raman tensors by perturbation theory in r²SCAN, with Placzek's formula for a powder's areas at 532 nm and 300 K, off resonance", "program": "The DFT code, with our own scripts for the modes, their symmetries and their areas", "known_error": "In our tests on 40 insulators, half of 110 measured Raman lines were met within 1.4%, and nine in ten within 7%; the line of largest area was the one that is measured strongest in 8 of 10 crystals (whose spectra we took from memory), and no efficiency was set against a measured one."}, "notes": ["Strongest means of largest area. Widths aren't calculated, and a narrow line may stand taller.", "Only a few kinds of bond are examined in naming a mode's motion, so it may also stretch others.", "Stability away from Γ wasn't calculated.", "The remaining notes are on the crystal's structure and ground state.", "The gap in r²SCAN+rVV10 is typically 20 to 30% too narrow, by our tests."], "caution": "Some of these results are doubtful; see the notes after them.", "values": {"lines_allowed_by_symmetry": 20, "strongest_line_cm-1": 179, "strongest_line_percent_of_area": 42, "strongest_line_efficiency_1e-9_per_cm_per_sr": 730, "total_efficiency_1e-9_per_cm_per_sr": 1700, "lines": [{"frequency_cm-1": 60, "symmetry": "A", "area_percent_of_strongest": 1, "kinetic_energy_and_motion": "In 61%, S 33%"}, {"frequency_cm-1": 63, "symmetry": "E", "area_percent_of_strongest": 14, "kinetic_energy_and_motion": "S 45%, Mg 30%, In 25%"}, {"frequency_cm-1": 87, "symmetry": "A", "area_percent_of_strongest": 15, "kinetic_energy_and_motion": "S 53%, In 38%"}, {"frequency_cm-1": 96, "symmetry": "E", "area_percent_of_strongest": 6, "kinetic_energy_and_motion": "In 58%, S 25%, Mg 17%"}, {"frequency_cm-1": 115, "symmetry": "E", "area_percent_of_strongest": 11, "kinetic_energy_and_motion": "S 58%, In 22%, Mg 20%"}, {"frequency_cm-1": 169, "symmetry": "E", "area_percent_of_strongest": 1, "kinetic_energy_and_motion": "Mg 50%, S 49%"}, {"frequency_cm-1": 179, "symmetry": "A", "area_percent_of_strongest": 100, "kinetic_energy_and_motion": "S 85%"}, {"frequency_cm-1": 250, "symmetry": "A", "area_percent_of_strongest": 41, "kinetic_energy_and_motion": "S 64%, In 23%; stretches In–S"}, {"frequency_cm-1": 255, "symmetry": "E", "area_percent_of_strongest": 3, "kinetic_energy_and_motion": "S 72%, In 18%"}, {"frequency_cm-1": 271, "symmetry": "A", "area_percent_of_strongest": "<1", "kinetic_energy_and_motion": "Mg 51%, S 35%"}, {"frequency_cm-1": 291, "symmetry": "E", "area_percent_of_strongest": 5, "kinetic_energy_and_motion": "S 78%; stretches In–S and Mg–S"}, {"frequency_cm-1": 295, "symmetry": "A", "area_percent_of_strongest": 6, "kinetic_energy_and_motion": "S 64%, Mg 34%; stretches In–S and Mg–S"}, {"frequency_cm-1": 303, "symmetry": "A", "area_percent_of_strongest": 3, "kinetic_energy_and_motion": "S 54%, Mg 42%; stretches Mg–S and In–S"}, {"frequency_cm-1": 313, "symmetry": "E", "area_percent_of_strongest": 3, "kinetic_energy_and_motion": "S 59%, Mg 36%; stretches Mg–S"}, {"frequency_cm-1": 315, "symmetry": "A", "area_percent_of_strongest": 10, "kinetic_energy_and_motion": "S 64%, Mg 33%; stretches Mg–S and In–S"}, {"frequency_cm-1": 326, "symmetry": "E", "area_percent_of_strongest": 5, "kinetic_energy_and_motion": "S 78%; stretches In–S"}, {"frequency_cm-1": 329, "symmetry": "E", "area_percent_of_strongest": 3, "kinetic_energy_and_motion": "S 52%, Mg 47%; stretches Mg–S"}, {"frequency_cm-1": 332, "symmetry": "A", "area_percent_of_strongest": "<1", "kinetic_energy_and_motion": "S 89%; stretches In–S"}, {"frequency_cm-1": 372, "symmetry": "A", "area_percent_of_strongest": 8, "kinetic_energy_and_motion": "Mg 79%, S 21%; stretches Mg–S"}, {"frequency_cm-1": 401, "symmetry": "E", "area_percent_of_strongest": "<1", "kinetic_energy_and_motion": "Mg 54%, S 46%; stretches Mg–S"}], "optical_modes_by_where_symmetry_allows_them": {"Raman and infrared": "10A + 10E"}, "mean_electronic_permittivity": 4.5}, "structure": {"cell": {"a": 6.942, "c": 19.256}, "sites": [["Mg", "9b", 0.0017, 0.321, 0], ["In", "3a", 0, 0, 0.1631], ["In", "3a", 0, 0, 0.5002], ["S", "3a", 0, 0, 0.294], ["S", "3a", 0, 0, 0.6294], ["S", "3a", 0, 0, 0.9594], ["S", "9b", 0.0149, 0.3456, 0.4613]], "relaxed_in": "r²SCAN+rVV10", "starting_structure": "a calculated one, made by putting other elements into a structure from the Materials Project or the Crystallography Open Database and relaxing it with the learned potential PET-OMat"}, "ground_state": {"method": "r²SCAN+rVV10", "program": "dft", "energy_above_hull_meV_per_atom": 78, "magnetic_order": "none"}, "notes_on_the_results": {"notes": ["In the vibration at 179 cm⁻¹, with the largest move of an atom taken as 0.1 Å, the first-order changes of length include +0.02 Å for Mg–S (2.36 to 2.48 Å long) and +0.01 to +0.04 Å for In–S (2.47 to 2.52 Å long, and changing most at 2.52).", "For the three strongest lines, the sites with at least 15% of the kinetic energy are: S4 (55%) and S3 (29%) in the A line at 179 cm⁻¹; S4 (58%) in the A line at 250 cm⁻¹; In2 (38%), S3 (29%) and S4 (17%) in the A line at 87 cm⁻¹. An element's sites are numbered in the structure's order.", "With a least direct gap of only 2.06 eV in r²SCAN+rVV10, the Raman strengths are rough, and in our test a gap of 1.2 eV gave ZnO the wrong strongest line. They grow fast as a gap narrows, so any error in the gap shows in them, and a laser of 2.33 eV that is near the real gap, or above it, gives other strengths, by resonance.", "Polar modes are given at their transverse frequencies, with only the Raman area that is scattered within about 15 cm⁻¹ of those. Their longitudinal and oblique waves scatter at other frequencies, up to 429 cm⁻¹, and are left out of the lines, the total and the shares."]}, "run_times": {"this_property": ["r²SCAN+rVV10 finite-difference Γ-point phonons with their ground state (11 atoms, 4×4×4 k-mesh): 76 s on 16 vCPUs (AMD EPYC).", "r²SCAN DFPT permittivity and Born charges with their ground state (11 atoms, 4×4×4 k-mesh, further k-points of its own for the field's response): 25 s on 16 vCPUs (AMD EPYC).", "r²SCAN DFPT Raman tensors and χ⁽²⁾ with their ground state (11 atoms, 4×4×4 k-mesh, 6×6×6 k-mesh for the density and further k-points of its own for the field's response): 3.6 min on 16 vCPUs (Intel Xeon).", "Together these used 84 vCPU-minutes."]}}